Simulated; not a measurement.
{"formula": "Ba8AuN2", "space_group": "C2/m", "property": "electric field gradients and quadrupole couplings", "method": {"name": "r²SCAN+rVV10", "program": "dft", "known_error": "In our tests on 74 crystals, 83 quadrupole couplings of various elements lay typically 10% from the measured ones, and within 25% four times in five, though small ones can be far off."}, "notes": ["The gradients are for atoms at rest. Vzz is the tensor's principal value of largest size. A coupling is the size of eQVzz/h, for the isotope's tabulated quadrupole moment Q (Stone, IAEA, INDC(NDS)-0833, 2021). A site's number counts its element's sites in the structure's order. The gradients are calculated with harder PAW data than usual, which can change the gradients at elements other than Au by about a tenth.", "Spin–orbit coupling is left out, which can move the gradients at and beside Au. In our tests it moved some heavy elements' by next to nothing, and Bi's in Bi₂Se₃ by over half."], "caution": "Some of these results are doubtful; see the notes after them.", "values": {"sites": {"Ba1": {"Vzz_1e21_V_per_m2": -18.6, "asymmetry": 0.02, "isotope": "137Ba", "quadrupole_coupling_size_MHz": 106, "highest_NQR_line_MHz": 53.0}, "Ba2": {"Vzz_1e21_V_per_m2": -16.0, "asymmetry": 0.13, "isotope": "137Ba", "quadrupole_coupling_size_MHz": 91.3, "highest_NQR_line_MHz": 45.8}, "Ba3": {"Vzz_1e21_V_per_m2": -15.4, "asymmetry": 0.12, "isotope": "137Ba", "quadrupole_coupling_size_MHz": 87.8, "highest_NQR_line_MHz": 44.0}, "N": {"Vzz_1e21_V_per_m2": 0.39, "asymmetry": 0.85, "isotope": "14N", "quadrupole_coupling_size_MHz": 0.194, "highest_NQR_line_MHz": 0.187}}}, "structure": {"cell": {"a": 14.353, "b": 10.745, "c": 7.33, "beta": 90.69}, "sites": [["Ba", "4i", 0.1773, 0, 0.3007], ["Ba", "4i", 0.3626, 0, 0.7411], ["Ba", "8j", 0.1174, 0.1907, 0.7524], ["Au", "2a", 0, 0, 0], ["N", "4i", 0.1985, 0, 0.639]], "relaxed_in": "r²SCAN+rVV10", "starting_structure": "a calculated one from the Alexandria database"}, "ground_state": {"method": "r²SCAN+rVV10", "program": "dft", "energy_above_hull_meV_per_atom": 45, "magnetic_order": "none", "kind_of_order_is_decided_in_this_method": false}, "notes_on_the_results": {"notes": ["By Löwdin's projections, Au's d orbitals hold 9.71 electrons, and dxy + dx²−y² − (dxz + dyz)/2 − dz² is +0.01, with z along the axis of Vzz. These counts move charge from anions to cations, so they compare only between sites with like neighbours, and to about 0.03 electron. A positive imbalance makes Vzz more positive, but uneven p orbitals, which aren't counted, often outweigh it.", "At Ba1, Ba2, Ba3 and N, a coarser mesh of k-points may change the gradient by up to a quarter, or by 0.04 × 10²¹ V/m² where it is small.", "Where the asymmetry is near 1, Vzz's sign and axis say little.", "The remaining notes are on the crystal's structure and ground state.", "The crystal's relaxation moved far from the starting structure.", "No moments are counted, by the atomic spheres and the net moment, but the run that gives the ground state's energy is spin-polarised, which the real crystal may not be. Its spin density's absolute value adds up to 0.25 μB per atom. Other results here may be for a state without spin. A rougher run with a net moment of 1 μB held in the primitive cell lay 12.5 meV per atom lower, so a state with moments probably lies lower."]}, "run_times": {"this_property": ["r²SCAN+rVV10 single point with electric field gradients, 2 runs (11 atoms, 800 eV cutoff): 73 s (180 k-points) and 2.0 min (360 k-points) on 16 vCPUs (AMD EPYC).", "r²SCAN+rVV10 single point (11 atoms, 180 k-points, spin-polarised): 4.4 min on 16 vCPUs (AMD EPYC).", "Together these used 2.0 vCPU-hours."]}}